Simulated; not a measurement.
{"material": "amorphous Zr₅₂.₅Cu₁₇.₉Ni₁₄.₆Al₁₀Ti₅", "nominal_atomic_percent": {"Al": 10.0, "Cu": 17.9, "Ni": 14.6, "Ti": 5.0, "Zr": 52.5}, "how_its_cells_were_made": "The learned potential PET-MAD-S 1.6 cooled 6 melts of about 100 atoms (starting temperature 2000 to 2300 K) at 22 to 26 K/ps, with its pressure corrected to DFT's, to 45% of their starting temperature, and then to 300 K in a few ps. VASP, in r²SCAN at one k-point, without spin, then relaxed each glass's atoms and volume at 0 K. So fast a quench leaves more disorder than a real glass has, and the composition may really crystallise or unmix.", "cell": "Number 1 of 6. One cell's values scatter about the glass's.", "atoms_in_the_cell": {"Al": 10, "Cu": 18, "Ni": 15, "Ti": 5, "Zr": 53}, "structure": {"method": "A learned potential's quench, relaxed in r²SCAN by VASP.", "cubic_cell_side_angstrom": 12.246, "positions_angstrom": {"Al": [[4.0, 5.84, 1.5], [2.63, 3.97, 7.34], [9.8, 10.06, 5.27], [10.56, 5.1, 7.55], [1.4, 9.52, 5.69], [1.73, 7.36, 1.05], [7.45, 1.53, 5.75], [10.96, 5.02, 11.34], [0.21, 1.33, 5.02], [10.03, 1.29, 1.38]], "Cu": [[7.02, 0.14, 3.73], [2.32, 10.78, 7.97], [8.49, 8.08, 5.43], [4.14, 4.22, 11.77], [10.77, 3.5, 9.39], [11.89, 11.07, 4.38], [5.65, 2.82, 4.53], [4.98, 0.71, 5.7], [1.99, 0.02, 6.08], [7.58, 4.01, 5.67], [7.38, 6.09, 4.61], [7.82, 9.98, 3.53], [0.04, 6.92, 4.35], [8.56, 5.34, 2.52], [6.35, 0.78, 7.91], [3.65, 11.9, 9.92], [4.8, 11.15, 7.78], [3.55, 8.77, 6.96]], "Ni": [[4.2, 1.97, 0.44], [7.98, 0.93, 9.91], [6.01, 8.86, 7.79], [10.59, 1.08, 9.3], [5.79, 6.41, 12.12], [2.21, 0.36, 11.93], [6.25, 4.64, 3.12], [3.94, 3.63, 2.53], [2.57, 9.68, 1.65], [3.94, 4.24, 9.32], [0.4, 6.96, 11.16], [12.01, 0.61, 2.72], [8.92, 9.15, 10.7], [9.92, 3.91, 1.12], [8.91, 5.1, 9.77]], "Ti": [[3.99, 10.64, 5.38], [4.49, 8.51, 0.42], [0.36, 4.22, 5.66], [3.39, 1.2, 7.88], [9.77, 10.82, 1.99]], "Zr": [[11.84, 11.43, 6.97], [11.09, 10.0, 9.41], [6.41, 4.73, 10.07], [10.94, 8.72, 0.19], [8.6, 9.26, 7.9], [6.36, 7.21, 2.41], [8.19, 2.8, 3.12], [2.85, 2.48, 4.92], [9.68, 11.82, 11.32], [9.05, 0.02, 7.66], [6.91, 10.85, 6.0], [10.03, 5.6, 4.78], [6.26, 3.67, 0.88], [8.28, 2.96, 8.3], [10.25, 7.18, 9.6], [11.91, 2.23, 11.61], [6.83, 7.71, 10.06], [8.47, 6.27, 0.06], [4.41, 5.28, 4.75], [1.89, 2.05, 1.71], [4.74, 1.09, 2.78], [0.76, 5.26, 9.12], [5.38, 3.26, 7.26], [0.18, 9.06, 2.85], [7.24, 0.42, 0.85], [4.2, 9.25, 9.64], [5.27, 10.23, 2.83], [3.22, 6.54, 10.7], [6.71, 11.03, 10.02], [1.26, 8.36, 8.72], [1.76, 5.17, 3.21], [8.77, 2.8, 11.44], [2.02, 6.65, 6.23], [7.45, 9.45, 0.52], [5.55, 1.74, 10.42], [9.43, 8.02, 2.83], [11.37, 6.06, 1.78], [2.15, 11.62, 3.39], [0.14, 11.54, 0.72], [10.16, 2.71, 6.0], [4.59, 6.37, 7.96], [9.69, 0.38, 4.2], [0.41, 2.16, 7.91], [5.76, 8.12, 5.38], [3.23, 8.11, 3.6], [7.79, 6.19, 7.4], [11.27, 7.88, 6.71], [1.49, 4.68, 0.19], [1.87, 9.55, 11.46], [0.86, 12.13, 9.83], [4.4, 11.51, 0.22], [11.45, 3.17, 3.09], [2.42, 2.5, 10.38]]}}, "density": {"method": "The volume that VASP's r²SCAN gave after the learned potential's quench.", "known_error": "Against 31 measured amorphous metals it was 3% high on average, and its root-mean-square error in a change was 9%.", "g_per_cm3": 6.66}, "resistivity": {"method": "Calculated by the Kubo–Greenwood formula, in r²SCAN without spin, by our plane-wave PAW DFT code, at 500 eV on a shifted 3×3×3 mesh. The formula's delta function is broadened to a half-width of 0.1 eV at 1/e of its height. The conductivity is averaged over the axes. The structure is VASP's relaxed one, with no thermal motion, so the temperature enters only by the Fermi function. Spin–orbit coupling, localisation beyond the cell, and a real sample's impurities, voids and surfaces are left out.", "known_error": "It narrowly missed our bar on 93 measured amorphous metals with under 40% of Mn, Fe and Co. It was about 10% low on average, and the root-mean-square error of the logarithm was 26% (32% among films), against 53% for one constant. By a split made afterwards, the 71 that are based on transition metals give 21% against 28%, with 83% of clearly different pairs in the right order, where our bar is 85%. All ten that measure over 300 µΩ cm came out at 0.4 to 0.7 of that. Only one of the 93 held nitrogen, and none was a boride or phosphide of an early transition metal.", "at_300_k_microohm_cm": 168.0, "at_other_broadenings_microohm_cm": {"0.05 eV": 169.0, "0.2 eV": 170.0, "0.4 eV": 167.0}, "notes_on_the_results": {"cautions": ["Among the checked alloys that were calculated at 100 to 200 µΩ cm, one constant did as well as this method (22%), so a small difference from another such alloy may not be real."]}}, "density_of_states": {"method": "Our sums over the same levels, in r²SCAN without spin, by our plane-wave PAW DFT code, each broadened by exp(−x²/s²) with s = 0.15 eV, and counting both spins.", "known_error": "It wasn't checked against measurements. A measured Sommerfeld coefficient is larger than the bare one, by the electrons' coupling to vibrations and spins.", "at_the_fermi_level_per_ev_and_atom": 0.93}, "run_times": ["r²SCAN ground state and Kubo–Greenwood sums in our DFT code (101 atoms): 375 s on 16 vCPUs (AMD EPYC)."]}